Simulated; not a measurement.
{"formula": "Rb4Au2BiP", "space_group": "Amm2", "property": "spin–orbit splittings at the band edges", "method": {"name": "r²SCAN with spin–orbit coupling", "program": "dft", "known_error": "In our tests on 11 semiconductors with no atom heavier than tellurium, r²SCAN's split-off energies were typically 5% under the measured ones (in Carrier and Wei, arXiv:cond-mat/0403409), while its gaps are usually too narrow, and its spin splittings have had only one test against measurement (Sakano et al., arXiv:1205.3005)."}, "notes": ["The bands, and so the gap, were made self-consistent with spin–orbit coupling, with no atom moved.", "Coordinates of k are in the reciprocal axes of the conventional cell.", "The remaining notes are on the crystal's structure and ground state.", "With spin–orbit coupling a gap in r²SCAN+rVV10 is usually too narrow, so it needn't be nearer the real one than the gap without."], "caution": "The crystal's structure or ground state is in some doubt; see the notes after the results.", "values": {"r²SCAN_gap_without_the_coupling_eV": 1.33, "r²SCAN_gap_with_the_coupling_eV": 1.18, "valence_top_at": "near k = (0.02, 0, 0)", "conduction_bottom_at": "near k = (0.02, 0, 0)", "valence_spin_splitting_meV": 10, "valence_spin_splitting_coefficient_α_eV_Å": 0.13, "conduction_spin_splitting_meV": 18, "conduction_spin_splitting_coefficient_α_eV_Å": 0.46}, "structure": {"cell": {"a": 6.752, "b": 10.652, "c": 7.685}, "sites": [["Rb", "4d", 0, 0.1626, 0], ["Rb", "4e", 0.5, 0.1752, 0.328], ["Au", "4c", 0.2767, 0, 0.6936], ["Bi", "2a", 0, 0, 0.4313], ["P", "2b", 0.5, 0, 0.9335]], "relaxed_in": "r²SCAN+rVV10", "starting_structure": "a calculated one from the Open Quantum Materials Database"}, "ground_state": {"method": "r²SCAN+rVV10", "program": "dft", "energy_above_hull_meV_per_atom": 16, "magnetic_order": "none"}, "notes_on_the_results": {"notes": ["Without the coupling, neither edge is a threefold level that lies clear of the other bands, so no split-off energy is given.", "Spins at the valence edge: the band's two branches lie 9.6 meV apart. The edge lies 0.039 Å⁻¹ from Γ, where time reversal makes them meet, and 2.7 meV higher than the band there. Near Γ they part by 2αk, with a linear coefficient α of 0.13 eV Å along [1 0 0], 0.07 along [0 1 0], and next to nothing at right angles to both. The spins circle round the point at right angles to k, in Rashba's pattern. Their component along any one axis makes up at most 71% of their squared length, with each direction of k weighted by its splitting squared. Rashba's pattern makes up 95% of the spins' squared length, with the same weights.", "Spins at the conduction edge: the band's two branches lie 18 meV apart. The edge lies 0.019 Å⁻¹ from Γ, where time reversal makes them meet, and 4.4 meV lower than the band there. Near Γ they part by 2αk, with a linear coefficient α of 0.46 eV Å along [1 0 0], 0.11 along [0 1 0], and next to nothing at right angles to both. The spins keep mostly to one axis, along [0 1 0]. Their component along it makes up 94% of their squared length, with each direction of k weighted by its splitting squared. Rashba's pattern makes up 26% of the spins' squared length, with the same weights.", "The remaining notes are on the crystal's structure and ground state.", "Spin–orbit coupling narrows the gap in r²SCAN+rVV10 little, if at all. In our tests on such compounds of Pb, Bi or Po, that gap was typically 20 to 30% narrower than HSE06's, which may itself be too wide."]}, "run_times": {"this_property": ["r²SCAN single point, 2 runs (8 atoms): 11 s (36 k-points) and 27 s (144 k-points) on 4 vCPUs (Intel Xeon).", "r²SCAN single point with band energies, 2 runs (8 atoms, 36 k-points): 19 s (bands at 4 k-points) and 27 s (bands at 53 k-points) on 4 vCPUs (Intel Xeon).", "r²SCAN+SOC single point with band energies (8 atoms, 36 k-points, with a search for the band edges over many further k-points): 55 s on 16 vCPUs (Intel Xeon).", "Together these used 20 vCPU-minutes."]}}